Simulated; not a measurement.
{"formula": "C18H17Cl2NO5", "space_group": "P1", "property": "Bader charges", "method": {"name": "r²SCAN+rVV10, with Bader's analysis of the density", "program": "our DFT code", "known_error": "In our tests on over 100 crystals, our DFT code's and VASP's mean charges of an element differed by 0.01 e in the median, and by about 0.3 e at most, in perchlorates, where our DFT code's match a calculation with all the electrons."}, "notes": ["Sites are numbered by element in the order of the structure's list, and are given only where an element's atoms differ by 0.05 e or more.", "A Bader charge is not an oxidation state: in a salt it's usually smaller, and in an alloy it also counts how the atoms share the space.", "Our own script averages the atoms' charges, and gives any maximum of the density on a bond between two like atoms of a non-metal or metalloid to those atoms."], "caution": "The crystal's structure or ground state is in some doubt; see the notes after the results.", "values": {"mean_charges_e": {"C": 0.19, "H": 0.08, "O": -0.9, "N": 0.37, "Cl": -0.29}, "charges_of_unlike_sites_e": {"C1": 0.45, "C2": 0.13, "C3": 0.53, "C4": 0.13, "C5": 0.0, "C6": 0.02, "C7": -0.04, "C8": -0.04, "C9": -0.05, "C10": -0.05, "C11": -0.05, "C12": -0.03, "C13": 0.01, "C14": 0.02, "C15": 0.49, "C16": 1.64, "C17": 0.0, "C18": 0.21, "H1": 0.04, "H2": 0.06, "H3": 0.09, "H4": 0.04, "H5": 0.1, "H6": 0.06, "H7": 0.05, "H8": 0.13, "H9": 0.04, "H10": 0.07, "H11": 0.11, "H12": 0.12, "H13": 0.06, "H14": 0.04, "H15": 0.09, "H16": 0.1, "H17": 0.12, "O1": -1.15, "O2": -0.5, "O3": -1.23, "O4": -1.13, "O5": -0.48}, "mean_basin_volumes_Å3": {"C": 9.6, "H": 6.2, "O": 15.6, "N": 7.3, "Cl": 30.0}}, "structure": {"cell": {"a": 4.815, "b": 6.432, "c": 14.66, "alpha": 89.31, "beta": 79.65, "gamma": 75.73}, "sites": [["C", "1a", 0, 0, 0], ["C", "1a", -0.0122, 0.1116, 0.1639], ["C", "1a", 0.0248, 0.0445, 0.2613], ["C", "1a", 0.0568, 0.9256, 0.0942], ["C", "1a", 0.0792, 0.4474, 0.8429], ["C", "1a", 0.1075, 0.2634, 0.7904], ["C", "1a", 0.2723, 0.4163, 0.4505], ["C", "1a", 0.3039, 0.5528, 0.5187], ["C", "1a", 0.4079, 0.4302, 0.3593], ["C", "1a", 0.4725, 0.6995, 0.4961], ["C", "1a", 0.5757, 0.5778, 0.3364], ["C", "1a", 0.6103, 0.7132, 0.4048], ["C", "1a", 0.6943, 0.6377, 0.7643], ["C", "1a", 0.7192, 0.4544, 0.712], ["C", "1a", 0.7938, 0.8712, 0.3834], ["C", "1a", 0.8334, 0.8362, 0.8841], ["C", "1a", 0.8713, 0.6344, 0.8302], ["C", "1a", 0.9245, 0.2699, 0.7268], ["H", "1a", -0.0343, 0.1882, 0.3071], ["H", "1a", 0.0076, 0.8071, 0.4028], ["H", "1a", 0.1602, 0.0842, 0.9671], ["H", "1a", 0.1376, 0.3036, 0.4679], ["H", "1a", 0.2186, 0.446, 0.8933], ["H", "1a", 0.2508, 0.958, 0.2632], ["H", "1a", 0.1908, 0.55, 0.5895], ["H", "1a", 0.2676, 0.1178, 0.7994], ["H", "1a", 0.382, 0.3265, 0.3053], ["H", "1a", 0.4962, 0.8058, 0.5495], ["H", "1a", 0.5371, 0.7842, 0.7542], ["H", "1a", 0.5843, 0.4525, 0.6607], ["H", "1a", 0.6792, 0.5893, 0.2651], ["H", "1a", 0.6907, 1.0216, 0.424], ["H", "1a", 0.7601, 0.1958, 0.1652], ["H", "1a", 0.7807, 0.105, 0.0069], ["H", "1a", 0.9204, 0.8188, 0.1218], ["O", "1a", 0.0226, 0.8154, 0.9423], ["O", "1a", 0.1276, 0.9112, 0.6886], ["O", "1a", 0.6532, 1.0012, 0.8758], ["O", "1a", 0.8304, 0.9127, 0.2871], ["O", "1a", 0.7703, 0.0759, 0.6227], ["N", "1a", -0.0574, 0.0722, 0.6753], ["Cl", "1a", 0.194, 0.3066, 0.1273], ["Cl", "1a", 0.4263, 0.7639, 0.0854]], "relaxed_in": "r²SCAN+rVV10", "starting_structure": "a measured one from the Crystallography Open Database"}, "ground_state": {"method": "r²SCAN+rVV10", "program": "our DFT code", "energy_above_hull_meV_per_atom": 326, "magnetic_order": "none"}, "notes_on_the_results": {"notes": ["The basins leave out 2% of the cell, where the density is under 0.001 electrons per bohr³.", "The remaining notes are on the crystal's structure and ground state.", "The crystal's relaxation moved far from the starting structure.", "Its volume ends 8% smaller than in the measured structure from which it began. The calculation leaves out thermal and zero-point expansion.", "In our tests on crystals of molecules, so narrow a gap in r²SCAN+rVV10 was typically 25 to 40% narrower than HSE06's, which may itself be too narrow."]}, "run_times": {"this_property": ["Our DFT code, r²SCAN+rVV10 single point with Bader charges (43 atoms, 96 k-points): 37 s on 16 vCPUs (AMD EPYC)."]}}